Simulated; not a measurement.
{"material": "amorphous Zr₀.₆Ti₀.₄O₂ on monolayer MoS₂", "family": "amorphous insulators on monolayer channels", "design": {"channel": "MoS2", "host": "Zr", "guest": "Ti", "share": 0.4, "nitrogen": 0}, "what": "one periodic stack of amorphous Zr₀.₆Ti₀.₄O₂ and monolayer MoS₂, with two interfaces", "formula": "Mo12Ti15Zr22H8O78S24", "method": "A stack is periodic, with one perfect trigonal prismatic sheet of 12 formula units between the two faces of a film of the insulator. The film was melted and quenched alone by the learned potential PET-MAD, with every mass set to 25 u, and four hydrogens on each face, which extra anions balance (two H₂O in an oxide). Restraints kept it within 21 Å, the anions apart, and each hydrogen on an anion near its face. That potential, with D3's dispersion, laid the sheet on the film and set the stack's height. Then r²SCAN+rVV10 relaxed its atoms for up to about eight steps at Γ, and r²SCAN at one other k-point lined up the sheet and the film's middle by the potentials at their atoms. The insulator's edges are medians over 6 cells of the glass alone, which PET-MAD quenched and r²SCAN relaxed. They are from PBE0 with 1/ε∞ of exact exchange, in one snapshot of PET-MAD's zero-point and 300 K vibrations. The sheet is cut from the 2H crystal, as r²SCAN+rVV10 relaxes that. Its edges are the free sheet's in HSE06, each moved as spin–orbit coupling moves r²SCAN's. The code is our DFT code, but for the crystal, the spin–orbit shifts and the glass's ε∞, which are VASP's.", "check_against_measurements": {"summary": "This method failed its check, against 20 barriers for holes by photoemission on MoS₂ and WS₂ of one or more layers. A change of insulator was 1.31 eV off (root mean square), where 0.5 was allowed and predicting no change gives 1.28. The values were 1.0 eV off, and the worst, one each of TiO₂ and ZnO, 2.5 eV. Three changes of channel on silica were 0.95 eV off, against 0.57. Six conduction edges by internal photoemission were from 0.4 eV too low to 1.4 eV too high. These figures are from before hydrogen was tethered to the anions in the melt. The channel's gap, which the barrier for electrons subtracts, is unchecked, as are the density, the permittivity and the bonds.", "properties": {}}, "caveats": ["The barriers rest on the dipoles of the film's faces, which the potential and the assumed amount of hydrogen set, and the standard errors leave that out. The potential feels no long-range field, and nothing keeps a film unpolarised. So a stack's barriers are for the film's middle, between faces whose own can differ by 2 eV. An insulator that is grown on a sheet may meet it quite differently, and its screening of the sheet's gap isn't included.", "A stack has a gap if r²SCAN gives it over 0.3 eV at its one k-point. The others are averaged in, and the mean is unsound if they are the majority.", "By our own rule, a cell is partly crystallised if its cations' strongest Bragg peak is over half a perfect crystal's. Glassy ones have 0.15 to 0.4 of it, and some lie between.", "The hybrid's gaps of these glasses can miss those of real films by about 2 eV either way. Silica's is 9.9 eV against a measured 8.9 (Afanas'ev and Stesmans, 2000).", "The quick quench leaves defects in some films, such as molecules of water, or silicon with under four anions."], "against_photoemission": "This very pair wasn't compared. In the check's ZrO₂ on monolayer MoS₂, the barrier for holes is 1.51 eV below one group's measured value. In the check's ZrO₂ on multilayer MoS₂, the barrier for holes is 0.23 eV above one group's measured value. Those two groups' measurements conflict by about 1.7 eV, once the calculated change with thickness is allowed for. This design may miss by another amount.", "this_stack": {"electron_barrier_ev": 1.32, "hole_barrier_ev": 1.579, "r2scan_gap_at_one_k_point_ev": 2.121}, "mean_of_all_stacks": {"electron_barrier_ev": 1.187, "hole_barrier_ev": 1.716, "percent_with_a_gap": 100.0}, "partly_crystallised": false, "strongest_bragg_peak_of_the_cations": 0.388, "closest_pair_across_without_hydrogen": {"atoms": "S–O", "angstrom": 2.86}, "hydrogens_on_no_anion": 0, "oxygens_with_two_or_more_hydrogens": 0, "quench_ps": 14.1, "structure_from_learned_potential": {"lattice_angstrom": [[11.0, 0.0, 0.0], [-5.5, 9.526, 0.0], [0.0, 0.0, 22.865]], "sites_fractional": [["Mo", 0.1783, 0.6522, 0.0678], ["S", 0.843, 0.3184, 0.9996], ["S", 0.8435, 0.3189, 0.1357], ["Mo", 0.3443, 0.9865, 0.0688], ["S", 0.0102, 0.6521, 0.0006], ["S", 0.0104, 0.6509, 0.1348], ["Mo", 0.1756, 0.152, 0.0676], ["S", 0.8437, 0.8195, 0.9993], ["S", 0.8421, 0.8204, 0.1348], ["Mo", 0.3431, 0.4852, 0.0676], ["S", 0.0103, 0.1526, 0.9992], ["S", 0.0088, 0.1518, 0.1354], ["Mo", 0.5102, 0.8199, 0.0685], ["S", 0.1767, 0.4844, 0.0002], ["S", 0.1766, 0.4845, 0.1354], ["Mo", 0.5093, 0.3186, 0.0679], ["S", 0.1776, 0.9856, 0.0001], ["S", 0.1765, 0.9867, 0.1359], ["Mo", 0.6761, 0.6528, 0.0673], ["S", 0.3426, 0.3184, 0.9997], ["S", 0.3415, 0.3183, 0.1353], ["Mo", 0.8429, 0.9866, 0.0669], ["S", 0.5089, 0.6531, 1.0], ["S", 0.5097, 0.6521, 0.1358], ["Mo", 0.6765, 0.1525, 0.0678], ["S", 0.3456, 0.8217, 0.0012], ["S", 0.3434, 0.8194, 0.1367], ["Mo", 0.843, 0.4844, 0.0675], ["S", 0.5094, 0.1519, 0.0001], ["S", 0.5111, 0.1538, 0.1365], ["Mo", 0.01, 0.8194, 0.0678], ["S", 0.6762, 0.4855, 0.9997], ["S", 0.6777, 0.4869, 0.1354], ["Mo", 0.0094, 0.3179, 0.0675], ["S", 0.6752, 0.9859, 0.9996], ["S", 0.6777, 0.9871, 0.1357], ["Zr", 0.8733, 0.5318, 0.5181], ["O", 0.9049, 0.4109, 0.4501], ["O", 0.9282, 0.6288, 0.3925], ["Zr", 0.7448, 0.4238, 0.3894], ["Zr", 0.0729, 0.897, 0.5248], ["O", 0.1744, 0.1412, 0.7678], ["Ti", 0.2827, 0.0242, 0.3615], ["O", 0.2014, 0.1206, 0.3446], ["Zr", 0.6536, 0.0019, 0.5748], ["Zr", 0.3088, 0.823, 0.6007], ["O", 0.7649, 0.3854, 0.6991], ["Zr", 0.3778, 0.1815, 0.5961], ["O", 0.7585, 0.5446, 0.5851], ["O", 0.3147, 0.1489, 0.6797], ["O", 0.4002, 0.5246, 0.3131], ["O", 0.0544, 0.9184, 0.679], ["Zr", 0.1765, 0.5328, 0.7366], ["O", 0.9796, 0.7754, 0.2391], ["Zr", 0.9796, 0.3228, 0.6287], ["O", 0.6459, 0.8317, 0.5242], ["O", 0.5247, 0.5329, 0.5195], ["O", 0.5316, 0.4434, 0.7172], ["O", 0.2176, 0.387, 0.7715], ["O", 0.4556, 0.8891, 0.524], ["Zr", 0.618, 0.1703, 0.6901], ["O", 0.3132, 0.5214, 0.6747], ["O", 0.1026, 0.2382, 0.6675], ["Zr", 0.4399, 0.9119, 0.7928], ["O", 0.2963, 0.7105, 0.783], ["Zr", 0.3824, 0.5516, 0.5878], ["O", 0.0944, 0.5219, 0.2649], ["O", 0.4335, 0.1489, 0.4065], ["Zr", 0.2092, 0.5034, 0.326], ["O", 0.4584, 0.9032, 0.4123], ["O", 0.9001, 0.0404, 0.7256], ["O", 0.2625, 0.9124, 0.8225], ["Zr", 0.9057, 0.7351, 0.3184], ["O", 0.1529, 0.0974, 0.5752], ["O", 0.7453, 0.9217, 0.6357], ["O", 0.5861, 0.9157, 0.7343], ["O", 0.072, 0.7531, 0.5923], ["O", 0.2887, 0.3011, 0.4723], ["O", 0.0579, 0.5615, 0.6732], ["O", 0.0421, 0.7706, 0.7623], ["O", 0.4417, 0.0636, 0.7447], ["Ti", 0.5001, 0.7843, 0.4663], ["Ti", 0.739, 0.8866, 0.3552], ["Zr", 0.4319, 0.0432, 0.4767], ["O", 0.195, 0.6818, 0.8974], ["O", 0.603, 0.6352, 0.6304], ["O", 0.7723, 0.1754, 0.6362], ["Zr", 0.726, 0.7031, 0.5494], ["Ti", 0.8188, 0.2097, 0.4408], ["O", 0.978, 0.3333, 0.7267], ["O", 0.0293, 0.2731, 0.4618], ["O", 0.9095, 0.8735, 0.5773], ["Ti", 0.1263, 0.7136, 0.8313], ["Zr", 0.7613, 0.9636, 0.7918], ["O", 0.5163, 0.3965, 0.2554], ["O", 0.7002, 0.763, 0.7469], ["Ti", 0.6113, 0.7843, 0.6784], ["O", 0.6551, 0.9577, 0.3077], ["Ti", 0.5635, 0.5209, 0.3157], ["O", 0.7198, 0.231, 0.3826], ["O", 0.3558, 0.6151, 0.4799], ["O", 0.0883, 0.666, 0.4895], ["O", 0.8363, 0.6406, 0.6932], ["O", 0.1353, 0.8267, 0.3409], ["O", 0.1752, 0.5915, 0.3987], ["O", 0.8829, 0.7219, 0.4948], ["O", 0.1789, 0.3869, 0.558], ["O", 0.9422, 0.1487, 0.5713], ["O", 0.0967, 0.3058, 0.3449], ["Zr", 0.1326, 0.5012, 0.4939], ["O", 0.2888, 0.977, 0.5506], ["Ti", 0.0345, 0.7203, 0.6702], ["O", 0.6132, 0.7755, 0.4087], ["O", 0.4042, 0.0164, 0.3048], ["O", 0.4732, 0.231, 0.5152], ["Ti", 0.6667, 0.4821, 0.6628], ["Zr", 0.0492, 0.1324, 0.3905], ["O", 0.0543, 0.0434, 0.4711], ["Zr", 0.8333, 0.6865, 0.7824], ["Ti", 0.0415, 0.2063, 0.7645], ["O", 0.7678, 0.4905, 0.8027], ["O", 0.8207, 0.8397, 0.8409], ["Zr", 0.2163, 0.99, 0.7413], ["Ti", 0.1082, 0.206, 0.5217], ["O", 0.0311, 0.5268, 0.8015], ["Zr", 0.9746, 0.0259, 0.6414], ["O", 0.3747, 0.3622, 0.6125], ["O", 0.9282, 0.1397, 0.8266], ["O", 0.7042, 0.7225, 0.3093], ["O", 0.2411, 0.8392, 0.6827], ["Ti", 0.8405, 0.3834, 0.7703], ["O", 0.2188, 0.9165, 0.4418], ["Ti", 0.4766, 0.3811, 0.4692], ["O", 0.5744, 0.2924, 0.634], ["O", 0.9279, 0.9221, 0.3535], ["O", 0.4719, 0.7764, 0.6269], ["Zr", 0.3199, 0.3358, 0.7037], ["O", 0.2435, 0.6288, 0.5719], ["O", 0.5028, 0.0296, 0.6199], ["O", 0.5477, 0.4364, 0.3891], ["O", 0.7528, 0.522, 0.3128], ["O", 0.7204, 0.1964, 0.7745], ["O", 0.965, 0.7138, 0.8652], ["O", 0.9636, 0.4305, 0.5603], ["O", 0.6926, 0.4412, 0.4721], ["Ti", 0.4836, 0.9213, 0.3306], ["O", 0.374, 0.7413, 0.2992], ["Ti", 0.1165, 0.7215, 0.4081], ["O", 0.6839, 0.1233, 0.4993], ["O", 0.8345, 0.0656, 0.4011], ["O", 0.5935, 0.9374, 0.8528], ["H", 0.1149, 0.606, 0.2443], ["H", 0.0719, 0.8479, 0.2278], ["H", 0.437, 0.7077, 0.287], ["H", 0.4192, 0.3514, 0.2438], ["H", 0.1875, 0.598, 0.9141], ["H", 0.9267, 0.658, 0.9], ["H", 0.8833, 0.8739, 0.8739], ["H", 0.6055, 0.9526, 0.8946]]}, "structure_after_r2scan": {"lattice_angstrom": [[11.0, 0.0, 0.0], [-5.5, 9.526, 0.0], [0.0, 0.0, 22.865]], "sites_fractional": [["Mo", 0.1872, 0.6375, 0.0673], ["S", 0.8523, 0.3037, 0.9991], ["S", 0.8533, 0.3033, 0.136], ["Mo", 0.3535, 0.971, 0.068], ["S", 0.0181, 0.636, 0.0002], ["S", 0.0202, 0.6364, 0.1352], ["Mo", 0.1857, 0.1368, 0.0669], ["S", 0.853, 0.8035, 0.9987], ["S", 0.8519, 0.8047, 0.1349], ["Mo", 0.3532, 0.4704, 0.0671], ["S", 0.0198, 0.1374, 0.9984], ["S", 0.0193, 0.1369, 0.1353], ["Mo", 0.5201, 0.8039, 0.0682], ["S", 0.1866, 0.4706, 0.999], ["S", 0.1867, 0.4701, 0.1354], ["Mo", 0.5198, 0.304, 0.0675], ["S", 0.1865, 0.9696, 0.9991], ["S", 0.1858, 0.9707, 0.1357], ["Mo", 0.6862, 0.6369, 0.0672], ["S", 0.3533, 0.3036, 0.9988], ["S", 0.3516, 0.303, 0.1351], ["Mo", 0.8529, 0.9709, 0.0666], ["S", 0.5199, 0.6378, 0.9992], ["S", 0.5196, 0.6362, 0.1361], ["Mo", 0.6862, 0.1375, 0.0676], ["S", 0.3557, 0.8059, 0.0003], ["S", 0.353, 0.8039, 0.1365], ["Mo", 0.8522, 0.4695, 0.0678], ["S", 0.5193, 0.1371, 0.9993], ["S", 0.5202, 0.1381, 0.1363], ["Mo", 0.0191, 0.8037, 0.0675], ["S", 0.6864, 0.4702, 0.999], ["S", 0.6864, 0.4707, 0.136], ["Mo", 0.0194, 0.3036, 0.0671], ["S", 0.6849, 0.9704, 0.9991], ["S", 0.6875, 0.9711, 0.1359], ["Zr", 0.8684, 0.5389, 0.5182], ["O", 0.8989, 0.4127, 0.4505], ["O", 0.9202, 0.6317, 0.3934], ["Zr", 0.7398, 0.4241, 0.3894], ["Zr", 0.0739, 0.9036, 0.5239], ["O", 0.1748, 0.1504, 0.7672], ["Ti", 0.2756, 0.0242, 0.3628], ["O", 0.1934, 0.1201, 0.3461], ["Zr", 0.6488, 0.0039, 0.5759], ["Zr", 0.306, 0.8306, 0.6009], ["O", 0.7672, 0.3938, 0.6978], ["Zr", 0.3756, 0.1897, 0.595], ["O", 0.7576, 0.5533, 0.5858], ["O", 0.3161, 0.1586, 0.679], ["O", 0.3881, 0.5203, 0.3144], ["O", 0.0549, 0.9277, 0.6797], ["Zr", 0.178, 0.5436, 0.7355], ["O", 0.9795, 0.7671, 0.2397], ["Zr", 0.9794, 0.3289, 0.6271], ["O", 0.6455, 0.8393, 0.5223], ["O", 0.5314, 0.546, 0.5198], ["O", 0.5306, 0.4509, 0.7176], ["O", 0.218, 0.3972, 0.7708], ["O", 0.4507, 0.8903, 0.5234], ["Zr", 0.6186, 0.1775, 0.6892], ["O", 0.3146, 0.5322, 0.6739], ["O", 0.1045, 0.2463, 0.6678], ["Zr", 0.4402, 0.921, 0.792], ["O", 0.2976, 0.7191, 0.7824], ["Zr", 0.3788, 0.5578, 0.5863], ["O", 0.071, 0.5163, 0.2703], ["O", 0.4282, 0.1499, 0.4067], ["Zr", 0.196, 0.5004, 0.3266], ["O", 0.4516, 0.9017, 0.4121], ["O", 0.8986, 0.0516, 0.7241], ["O", 0.2625, 0.9195, 0.8218], ["Zr", 0.8966, 0.7315, 0.3179], ["O", 0.1537, 0.1048, 0.5747], ["O", 0.744, 0.922, 0.6344], ["O", 0.5871, 0.9267, 0.7327], ["O", 0.0738, 0.7649, 0.5928], ["O", 0.2923, 0.3103, 0.4804], ["O", 0.059, 0.5745, 0.6735], ["O", 0.0421, 0.7783, 0.7622], ["O", 0.4437, 0.0744, 0.7449], ["Ti", 0.4951, 0.7853, 0.4666], ["Ti", 0.7287, 0.8836, 0.3548], ["Zr", 0.436, 0.0509, 0.4771], ["O", 0.1936, 0.6838, 0.8969], ["O", 0.5993, 0.6395, 0.6314], ["O", 0.7706, 0.1788, 0.6355], ["Zr", 0.7288, 0.7188, 0.5537], ["Ti", 0.8144, 0.2114, 0.4416], ["O", 0.9803, 0.3435, 0.7245], ["O", 0.0262, 0.2759, 0.4624], ["O", 0.9144, 0.8847, 0.5773], ["Ti", 0.127, 0.7212, 0.8311], ["Zr", 0.7631, 0.9756, 0.7909], ["O", 0.5067, 0.395, 0.2562], ["O", 0.6992, 0.7727, 0.747], ["Ti", 0.6085, 0.7889, 0.6787], ["O", 0.6447, 0.9543, 0.3072], ["Ti", 0.5537, 0.5209, 0.3164], ["O", 0.7149, 0.2312, 0.3836], ["O", 0.3519, 0.6152, 0.4836], ["O", 0.0827, 0.671, 0.4896], ["O", 0.8357, 0.6502, 0.6934], ["O", 0.1274, 0.8265, 0.341], ["O", 0.1691, 0.5912, 0.4005], ["O", 0.8784, 0.7286, 0.4962], ["O", 0.1711, 0.3926, 0.5607], ["O", 0.9431, 0.155, 0.5723], ["O", 0.084, 0.3036, 0.3467], ["Zr", 0.1269, 0.5064, 0.4952], ["O", 0.2899, 0.9855, 0.5494], ["Ti", 0.0327, 0.7296, 0.6709], ["O", 0.6034, 0.7702, 0.4079], ["O", 0.3955, 0.0132, 0.3058], ["O", 0.4783, 0.2385, 0.5157], ["Ti", 0.6652, 0.4877, 0.6628], ["Zr", 0.0363, 0.1274, 0.3898], ["O", 0.0553, 0.0496, 0.4703], ["Zr", 0.833, 0.6949, 0.7828], ["Ti", 0.0437, 0.2166, 0.7635], ["O", 0.7697, 0.4986, 0.8015], ["O", 0.8278, 0.8545, 0.8395], ["Zr", 0.2187, 0.0, 0.7407], ["Ti", 0.1125, 0.2151, 0.5207], ["O", 0.0328, 0.5354, 0.8005], ["Zr", 0.9758, 0.0353, 0.6412], ["O", 0.375, 0.3716, 0.6116], ["O", 0.9301, 0.1496, 0.8256], ["O", 0.6949, 0.7196, 0.3084], ["O", 0.2431, 0.85, 0.6833], ["Ti", 0.8422, 0.3914, 0.769], ["O", 0.2139, 0.9176, 0.4413], ["Ti", 0.4834, 0.3941, 0.4716], ["O", 0.5731, 0.2997, 0.6344], ["O", 0.9176, 0.9201, 0.3518], ["O", 0.474, 0.787, 0.6252], ["Zr", 0.3197, 0.3447, 0.7032], ["O", 0.2387, 0.6359, 0.5726], ["O", 0.5009, 0.037, 0.6193], ["O", 0.5428, 0.4408, 0.3906], ["O", 0.7443, 0.5199, 0.313], ["O", 0.7226, 0.204, 0.7733], ["O", 0.9655, 0.7206, 0.8653], ["O", 0.9591, 0.4383, 0.5605], ["O", 0.6886, 0.4444, 0.4722], ["Ti", 0.4722, 0.915, 0.3305], ["O", 0.36, 0.7345, 0.2994], ["Ti", 0.111, 0.7235, 0.408], ["O", 0.6764, 0.1251, 0.4991], ["O", 0.8234, 0.0613, 0.4025], ["O", 0.5939, 0.9454, 0.8516], ["H", 0.0755, 0.5862, 0.2436], ["H", 0.0795, 0.8275, 0.2352], ["H", 0.4229, 0.6998, 0.2879], ["H", 0.4079, 0.3466, 0.2468], ["H", 0.1886, 0.5969, 0.9082], ["H", 0.9261, 0.6612, 0.8992], ["H", 0.8933, 0.8895, 0.8717], ["H", 0.6042, 0.9526, 0.8937]]}, "definitions": "The barrier for holes is the channel's valence edge less the insulator's, and that for electrons is the insulator's conduction edge less the channel's. By our own rule, the glass's valence edge passes over one filled level for every 20 anions, which in oxides usually puts it 0.2 to 0.7 eV under the highest, and with nitrogen can put it further. Its conduction edge passes over up to as many empty levels that are spread over fewer than ten atoms.", "run_times": ["r²SCAN and HSE06 on the channel in our DFT code, 2 runs (3 to 12 atoms): 8 to 30 s each on 16 vCPUs (AMD EPYC, Intel Xeon).", "melt, quench and vibrations of the glass with PET-MAD, 6 runs (105 atoms): 2,204 to 2,506 s each on 4 vCPUs (AMD EPYC).", "r²SCAN relaxation of the glass in our DFT code, 6 runs (105 atoms): 229 to 558 s each on 16 vCPUs (AMD EPYC).", "levels of the glass in our DFT code, once with HSE06 and twice with dielectric-dependent PBE0, 6 runs (105 atoms): 241 to 384 s each on 16 vCPUs (AMD EPYC).", "melt and quench of the film with PET-MAD, 16 runs (123 atoms): 2,010 to 2,421 s each on 4 vCPUs (AMD EPYC).", "relaxation of the sheet on the film with PET-MAD and D3, 16 runs (159 atoms): 351 to 677 s each on 4 vCPUs (AMD EPYC, Intel Xeon).", "r²SCAN+rVV10 relaxation of the stack in our DFT code, 16 runs (159 atoms): 66 to 162 s each on 16 vCPUs (AMD EPYC, Intel Xeon)."]}